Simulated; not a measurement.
{"material": "amorphous SiO₂/largely crystalline HfO₂ with an oxide layer of 50% Lu and 50% Ti", "family": "dipole layers between amorphous silica and largely crystalline hafnia", "design": {"dopant": "Lu", "codopant": "Ti", "share": 50}, "added_cations_1e14_per_cm2": {"Lu": 3.63, "Ti": 3.63}, "method": "Learned potentials made this structure. NEP89 quenched the two films, and PET-MAD relaxed them, and then, with every mass set to 25 u, melted the middle of the stack at 5000 K, held it at 3200 K for 4.5 ps, cooled it to 1400 K in 9 ps and then to 100 K, and relaxed it. r²SCAN at 500 eV (PAW, Γ point, dipole correction) then relaxed it for up to 12 steps, towards 0.12 eV/Å. Atoms tagged 0 stayed where the potentials put them, and those tagged 2 moved as one body. The undoped stacks' and crystalline oxides' values were calculated beforehand in the DFT code, with the same PAW files. A threshold shift is the vacuum step of a blank, which is the same stack with a layer of HfO₂, less this stack's.", "check_against_measurements": "This method missed its check: for six elements, differences between mean shifts were 0.32 V off, where 0.25 was allowed and predicting no change gives 0.44. That supports a large change's direction, and not its size. The other quantities are unchecked. No measured shift was compared for Lu. Measured with Ti alone, in other stacks: about +0.25 V for 1 nm of its oxide (Maeng et al., Applied Physics Letters 96, 082905, 2010).", "limits": "There is no silicon channel, gate metal or fixed charge, and the layer was put at the interface by hand. The potentials have no explicit long-range electrostatics. PET-MAD's energies favour large dipoles more than r²SCAN's do, so it probably exaggerates differences between layers. The slab's free faces can set its gap. The melt's height is fixed by an assumed volume for each oxide, which the added thickness mostly repeats.", "note": "This is one small glass. Its step scatters from glass to glass by 0.6 to 1.2 V, depending on the layer, so only the mean of many is a prediction. A state's shares are as the DFT code divides it among the atoms, and another division would give other shares.", "zero_of_the_shifts": "The blank only adds HfO₂ to HfO₂, which should shift nothing, yet its vacuum step lies 0.26 ± 0.05 V from that of the stack with no layer, for an unknown cause. So the zero of these shifts is unsure by about that much, and those from the blank were mostly more negative than the measured ones. This layer's mean shift is negative from the blank and positive from the stack with no layer, so the calculation doesn't show which way it moves a threshold.", "threshold_shift_of_all_cells_V": {"mean": -0.128, "standard_error": 0.069, "cells": 127, "mean_from_the_stack_with_no_layer": 0.135}, "r2SCAN": {"vacuum_step_hafnia_less_silica_eV": -0.698, "slab_gap_eV": 2.978, "highest_filled_state_shares": {"O": 0.95, "Si": 0.0, "Hf": 0.04, "Lu": 0.0, "Ti": 0.0}, "lowest_empty_state_shares": {"O": 0.19, "Si": 0.0, "Hf": 0.01, "Lu": 0.0, "Ti": 0.79}, "threshold_shift_V": -0.764, "largest_force_left_eV_per_angstrom": 1.305, "dopants": {"Lu": {"effective_coordination_number": 5.16, "oxygen_bond_angstrom": 2.198, "share_of_its_oxygens_on_Si": 0.48, "share_of_its_oxygens_on_Hf": 0.74}, "Ti": {"effective_coordination_number": 3.87, "oxygen_bond_angstrom": 1.828, "share_of_its_oxygens_on_Si": 0.29, "share_of_its_oxygens_on_Hf": 0.57}}, "Si_O_Si_bridges": 42, "oxygens_on_one_Si": 13, "O_O_bonds": 0}, "structure_from_the_learned_potentials": {"cell_angstrom": [10.5, 10.5, 29.0], "elements": "O Si O O O O O O O O O O O Si Si Si O O Si Si O O O O Si Si O Si Si O Si O Si O O O O Si O Si Si O O O Si O O O O O Si O O O O O O O Si O Si O Si O O Si Si Si Si O O O Hf O O Hf Hf O O O O O O O O O O O O Hf O O O Hf O Hf O O O O O O Hf O Hf O O Hf Hf Hf O O Hf O O O Hf Hf O O O O Hf O Hf Hf O Hf O Hf O Hf O O Hf Hf O O O Hf O O O Hf O O O O Lu O Lu Lu O O Ti Ti O O O Ti O O Ti O O Lu", "tags": "0110011100010000110011011111000110010011100000101001011000011110001100111112112222211121222111121121222111221121222211221121212211222112221112121111111111111111111111", "positions_angstrom": [[9.02, 7.674, 6.061], [8.491, 8.115, 12.14], [3.71, 8.103, 10.326], [6.569, 7.898, 8.671], [5.704, 0.952, 7.713], [2.617, 8.798, 12.682], [5.264, 5.284, 13.128], [2.542, 1.624, 9.883], [7.184, 9.766, 6.123], [5.627, 4.313, 5.495], [6.888, 3.154, 7.38], [0.547, 2.57, 11.476], [9.786, 10.264, 6.021], [10.114, 6.482, 6.399], [3.222, 9.884, 6.341], [6.782, 3.162, 5.752], [9.873, 8.277, 12.876], [1.994, 4.276, 10.21], [4.653, 4.762, 6.761], [9.652, 3.538, 6.036], [5.707, 6.084, 10.406], [1.345, 6.983, 10.662], [3.261, 10.345, 7.893], [5.866, 2.644, 9.764], [4.966, 6.208, 11.818], [2.221, 7.958, 9.684], [1.703, 9.498, 9.721], [1.888, 5.563, 11.222], [9.175, 4.836, 8.658], [6.327, 1.685, 5.261], [5.993, 0.391, 6.189], [6.981, 10.117, 10.009], [3.931, 8.778, 11.82], [0.166, 2.249, 5.894], [3.303, 5.57, 6.336], [9.335, 3.801, 12.797], [5.41, 5.811, 7.727], [2.508, 6.942, 6.753], [4.817, 10.106, 11.614], [6.92, 2.64, 11.023], [7.723, 8.841, 9.339], [2.224, 7.022, 8.346], [3.272, 8.268, 6.261], [9.987, 6.098, 7.991], [8.67, 9.215, 6.552], [1.891, 0.118, 5.72], [7.326, 9.357, 12.451], [4.352, 3.371, 7.597], [6.569, 1.375, 11.969], [10.084, 5.055, 5.589], [0.534, 0.724, 6.423], [9.788, 4.522, 10.138], [1.067, 7.062, 6.042], [3.011, 2.88, 12.212], [8.483, 2.366, 10.57], [8.748, 9.251, 8.173], [8.274, 3.358, 5.18], [9.363, 3.619, 7.619], [5.638, 2.512, 8.186], [6.877, 3.972, 11.839], [6.41, 10.359, 11.508], [3.434, 5.723, 11.679], [9.576, 3.349, 11.243], [4.597, 10.316, 5.621], [0.81, 0.624, 8.053], [6.348, 6.304, 8.927], [2.078, 2.798, 10.888], [1.702, 9.15, 16.618], [2.168, 0.381, 8.943], [7.698, 5.417, 8.922], [5.311, 9.577, 14.65], [8.535, 8.069, 10.513], [2.302, 5.172, 16.45], [5.278, 2.993, 14.368], [7.141, 8.59, 20.079], [1.959, 0.749, 23.388], [2.258, 9.992, 19.439], [2.169, 1.404, 19.439], [3.708, 7.148, 23.819], [3.708, 9.955, 23.76], [7.206, 9.956, 23.768], [7.21, 1.898, 23.818], [3.708, 4.705, 23.765], [0.104, 4.329, 15.349], [8.991, 6.63, 15.375], [9.113, 3.513, 18.002], [8.948, 4.752, 21.812], [5.811, 3.496, 18.039], [8.957, 7.473, 22.004], [8.957, 0.751, 23.39], [5.457, 10.0, 21.806], [8.559, 0.524, 19.047], [1.762, 3.298, 17.376], [5.294, 8.428, 19.241], [0.49, 8.877, 19.985], [1.958, 6.0, 23.392], [7.243, 3.662, 20.14], [2.517, 5.38, 18.754], [8.947, 10.0, 21.806], [9.983, 6.457, 19.899], [7.206, 4.707, 23.773], [5.457, 4.751, 21.811], [5.459, 0.75, 23.391], [0.93, 1.742, 14.491], [5.392, 4.534, 19.695], [0.138, 3.629, 20.152], [3.708, 1.896, 23.818], [0.209, 3.336, 22.292], [0.752, 3.486, 13.737], [1.953, 3.368, 19.355], [1.956, 4.747, 21.809], [9.125, 8.523, 17.65], [3.71, 8.585, 22.289], [1.959, 2.221, 22.0], [5.458, 7.472, 22.006], [1.956, 9.996, 21.805], [1.191, 6.823, 19.038], [9.183, 5.007, 16.584], [0.206, 9.955, 23.757], [0.209, 7.148, 23.818], [3.507, 8.446, 20.198], [5.681, 8.317, 17.264], [0.209, 8.584, 22.288], [3.821, 3.472, 20.176], [7.208, 3.341, 22.295], [8.975, 9.254, 19.486], [7.21, 7.149, 23.82], [3.709, 3.336, 22.292], [7.842, 5.788, 18.092], [6.085, 6.076, 16.89], [0.21, 1.896, 23.817], [8.957, 6.002, 23.395], [5.46, 2.223, 22.006], [0.398, 5.938, 17.433], [9.0, 4.796, 19.673], [5.459, 6.001, 23.396], [8.958, 2.224, 22.004], [0.207, 4.706, 23.763], [5.288, 6.362, 18.937], [4.926, 10.248, 16.511], [6.206, 6.843, 15.07], [1.958, 7.47, 22.002], [2.192, 6.664, 15.265], [7.208, 8.59, 22.292], [1.149, 10.385, 17.57], [7.612, 6.924, 12.797], [5.052, 7.719, 12.453], [0.576, 8.771, 15.501], [1.873, 1.504, 16.29], [7.879, 9.138, 15.082], [7.58, 2.158, 18.365], [7.41, 4.981, 13.623], [7.267, 4.471, 15.809], [6.419, 1.357, 16.661], [4.043, 3.856, 13.465], [6.479, 8.364, 14.146], [2.676, 3.989, 14.651], [4.276, 10.119, 18.487], [3.988, 1.742, 16.402], [9.24, 8.322, 15.875], [4.424, 4.952, 16.495], [2.138, 8.165, 17.833], [5.363, 2.881, 16.272], [1.118, 5.363, 12.62], [2.972, 9.867, 15.917], [1.231, 7.558, 13.606]]}, "structure_after_r2SCAN": {"cell_angstrom": [10.5, 10.5, 29.0], "elements": "O Si O O O O O O O O O O O Si Si Si O O Si Si O O O O Si Si O Si Si O Si O Si O O O O Si O Si Si O O O Si O O O O O Si O O O O O O O Si O Si O Si O O Si Si Si Si O O O Hf O O Hf Hf O O O O O O O O O O O O Hf O O O Hf O Hf O O O O O O Hf O Hf O O Hf Hf Hf O O Hf O O O Hf Hf O O O O Hf O Hf Hf O Hf O Hf O Hf O O Hf Hf O O O Hf O O O Hf O O O O Lu O Lu Lu O O Ti Ti O O O Ti O O Ti O O Lu", "tags": "0110011100010000110011011111000110010011100000101001011000011110001100111112112222211121222111121121222111221121222211221121212211222112221112121111111111111111111111", "positions_angstrom": [[9.02, 7.674, 6.061], [8.478, 8.099, 12.082], [3.72, 8.053, 10.353], [6.569, 7.898, 8.671], [5.704, 0.952, 7.713], [2.636, 8.567, 12.743], [5.4, 4.98, 12.968], [2.593, 1.626, 9.842], [7.184, 9.766, 6.123], [5.627, 4.313, 5.495], [6.888, 3.154, 7.38], [0.524, 2.482, 11.389], [9.786, 10.264, 6.021], [10.114, 6.482, 6.399], [3.222, 9.884, 6.341], [6.782, 3.162, 5.752], [9.889, 8.216, 12.76], [1.987, 4.239, 10.168], [4.653, 4.762, 6.761], [9.652, 3.538, 6.036], [5.69, 5.985, 10.366], [1.365, 6.937, 10.665], [3.261, 10.345, 7.893], [5.894, 2.674, 9.76], [4.993, 6.037, 11.789], [2.236, 7.939, 9.701], [1.727, 9.487, 9.726], [1.892, 5.504, 11.206], [9.175, 4.836, 8.658], [6.327, 1.685, 5.261], [5.993, 0.391, 6.189], [6.919, 10.099, 10.017], [3.951, 8.625, 11.885], [0.166, 2.249, 5.894], [3.303, 5.57, 6.336], [9.458, 3.638, 12.867], [5.41, 5.811, 7.727], [2.508, 6.942, 6.753], [4.803, 9.984, 11.731], [7.013, 2.56, 10.959], [7.705, 8.858, 9.33], [2.224, 7.022, 8.346], [3.272, 8.268, 6.261], [9.987, 6.098, 7.991], [8.67, 9.215, 6.552], [1.891, 0.118, 5.72], [7.321, 9.31, 12.441], [4.352, 3.371, 7.597], [6.49, 1.356, 11.918], [10.084, 5.055, 5.589], [0.534, 0.724, 6.423], [9.733, 4.446, 10.146], [1.067, 7.062, 6.042], [2.894, 2.789, 12.215], [8.558, 2.142, 10.543], [8.748, 9.251, 8.173], [8.274, 3.358, 5.18], [9.363, 3.619, 7.619], [5.638, 2.512, 8.186], [7.287, 3.915, 11.73], [6.376, 10.304, 11.536], [3.442, 5.611, 11.687], [9.516, 3.261, 11.256], [4.597, 10.316, 5.621], [0.81, 0.624, 8.053], [6.348, 6.304, 8.927], [2.034, 2.761, 10.836], [1.747, 8.188, 16.4], [2.168, 0.381, 8.943], [7.698, 5.417, 8.922], [5.264, 9.225, 14.604], [8.526, 8.058, 10.464], [2.157, 4.814, 16.433], [5.145, 2.607, 14.296], [7.073, 7.987, 19.897], [1.835, -0.006, 23.167], [2.14, 9.327, 19.191], [1.956, 0.77, 18.942], [3.584, 6.393, 23.599], [3.584, 9.2, 23.54], [7.083, 9.202, 23.547], [7.086, 1.143, 23.598], [3.585, 3.95, 23.545], [0.44, 4.212, 15.336], [9.099, 6.206, 15.108], [9.144, 3.01, 17.702], [8.825, 3.997, 21.591], [5.816, 3.09, 17.758], [8.834, 6.718, 21.784], [8.834, -0.004, 23.17], [5.333, 9.245, 21.586], [8.475, -0.0, 18.828], [1.804, 2.818, 17.183], [5.206, 7.808, 19.133], [0.348, 8.186, 19.843], [1.835, 5.244, 23.172], [7.139, 3.029, 19.9], [2.683, 4.727, 18.714], [8.824, 9.245, 21.586], [10.362, 5.53, 20.12], [7.082, 3.952, 23.553], [5.334, 3.996, 21.59], [5.336, -0.005, 23.171], [0.995, 1.525, 14.506], [5.233, 3.893, 19.495], [0.024, 2.787, 19.948], [3.584, 1.141, 23.597], [0.085, 2.581, 22.072], [0.899, 3.228, 13.691], [1.869, 2.743, 19.154], [1.832, 3.992, 21.589], [8.961, 7.914, 17.522], [3.586, 7.83, 22.069], [1.835, 1.466, 21.78], [5.335, 6.718, 21.786], [1.832, 9.241, 21.584], [1.488, 6.228, 19.332], [9.324, 4.677, 16.524], [0.082, 9.2, 23.537], [0.086, 6.393, 23.597], [3.346, 7.615, 20.016], [5.614, 7.839, 17.186], [0.085, 7.83, 22.068], [3.749, 2.664, 19.956], [7.085, 2.586, 22.074], [8.87, 8.736, 19.328], [7.086, 6.394, 23.6], [3.585, 2.581, 22.071], [8.016, 5.325, 18.044], [6.129, 5.503, 16.763], [0.086, 1.141, 23.596], [8.833, 5.247, 23.175], [5.337, 1.468, 21.786], [0.455, 5.42, 17.583], [9.048, 4.196, 19.514], [5.336, 5.246, 23.176], [8.835, 1.469, 21.784], [0.084, 3.951, 23.543], [5.374, 5.762, 18.812], [4.816, 9.698, 16.483], [6.276, 6.477, 14.998], [1.835, 6.715, 21.782], [2.038, 6.726, 15.596], [7.084, 7.835, 22.072], [1.083, 9.472, 17.423], [7.623, 6.868, 12.697], [5.068, 7.527, 12.464], [0.418, 8.46, 15.319], [1.708, 0.802, 16.367], [7.86, 8.81, 14.988], [7.576, 1.689, 18.085], [7.615, 4.948, 13.623], [7.388, 4.192, 15.69], [6.264, 0.845, 16.517], [4.082, 3.683, 13.409], [6.464, 8.051, 14.104], [2.728, 4.015, 14.501], [4.165, 9.522, 18.503], [3.814, 1.169, 16.344], [9.184, 7.909, 15.758], [4.382, 4.552, 16.345], [2.186, 7.495, 17.876], [5.144, 2.316, 16.152], [1.1, 5.268, 12.583], [2.938, 9.224, 15.893], [1.136, 7.353, 13.544]]}, "run_times": ["melt and quench of 2 cells with the learned potential PET-MAD, 64 runs (166 atoms): 2,174 to 5,168 s each on 4 vCPUs (AMD EPYC, Intel Xeon).", "r²SCAN relaxation, 128 runs (166 atoms): 127 to 1,199 s each on 16 vCPUs (AMD EPYC, Intel Xeon).", "HSE06 single point, 3 runs (166 atoms): 508 to 997 s each on 16 vCPUs (AMD EPYC, Intel Xeon)."]}